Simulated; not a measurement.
{"formula": "Na3AlF6", "space_group": "P2_1/c", "property": "relaxed structure and ground state", "method": {"name": "r²SCAN0", "program": "dft", "in_general": "The crystal is relaxed with density functional theory in a plane-wave PAW code, using r²SCAN0, a hybrid of r²SCAN with a quarter of exact exchange, with spin. DFT starts from a learned potential's guess (PET-MAD or PET-OMat) where that lies near the starting structure, and from the starting structure too where the guess goes far. A few collinear magnetic orders are tried wherever a moment survives, and the relaxation keeps the starting symmetry unless such an order lowers it. All this is at 0 K, for perfectly ordered crystals, without zero-point energy, spin–orbit coupling, a Hubbard U or long-range dispersion forces. Here r²SCAN relaxes each crystal first and searches its magnetic orders. r²SCAN0 then relaxes it again on a coarser k-mesh, and its energy is corrected to the usual mesh by the change that r²SCAN shows between the two. In HSE06, where we tested it, that leaves an error of about 2 meV per atom in an insulator, and up to 20 in a metal. Where both functionals give a crystal no moments and a gap of over 0.15 eV, and r²SCAN shows that the coarser mesh displaces its structure, that is corrected in the same way."}, "structure": {"cell": {"a": 5.32, "b": 5.549, "c": 9.301, "beta": 124.57}, "sites": [["Na", "2a", 0, 0, 0], ["Na", "4e", 0.2288, 0.0582, 0.7466], ["Al", "2d", 0.5, 0, 0.5], ["F", "4e", 0.1771, 0.1747, 0.4513], ["F", "4e", 0.2689, 0.7311, 0.4332], ["F", "4e", 0.3899, 0.0479, 0.2802]], "relaxed_in": "r²SCAN0", "starting_structure": "a measured one from the Crystallography Open Database", "before_relaxation": {"space_group": "P2_1/c", "cell": {"a": 5.405, "b": 5.593, "c": 9.448, "beta": 124.71}, "sites": [["Na", "2a", 0, 0, 0], ["Na", "4e", 0.2344, 0.052, 0.7482], ["Al", "2d", 0.5, 0, 0.5], ["F", "4e", 0.1785, 0.1765, 0.453], ["F", "4e", 0.2715, 0.7285, 0.4362], ["F", "4e", 0.3848, 0.0436, 0.2818]]}}, "values": {"volume_Å3_per_atom": 11.3, "density_g_per_cm3": 3.08, "formation_energy_eV_per_atom": -3.488, "band_gap_eV": 10.82, "least_direct_gap_eV": 10.89, "magnetic_order": "none"}, "measured": ["Measured at an unlisted temperature: a = 5.405 Å, b = 5.593 Å, c = 9.448 Å and β = 124.71° (Ross et al., Journal of Solid State Chemistry, 2003; COD 9012281). The relaxed volume is 3.7% smaller. In the measured cell, the relaxed fractional coordinates put every atom within 0.05 Å of its measured place."], "notes_on_the_results": {"notes": ["Relaxed Na₃AlF₆: space group P2_1/c, 20 atoms in the primitive cell, 11.30 Å³ per atom, 3.08 g/cm³", "Neighbours: Na1 has 6 F (2 at 2.20, 2 at 2.24 and 2 at 2.25 Å) [NaF₆ octahedron, angles 85 to 95°]. Na2 has 8 F at 2.26 to 2.81 Å [1 more F at 3.21 Å]. Al has 6 F (2 at 1.79 and 4 at 1.80 Å) [AlF₆ octahedron]. F1 has 1 Al at 1.79 Å and 4 Na at 2.20 to 2.68 Å. F2 has 1 Al at 1.80 Å and 4 Na (3 at 2.25 to 2.48 and 1 at 2.81 Å). F3 has 1 Al at 1.80 Å and 3 Na (1 at 2.24, 1 at 2.26 and 1 at 2.30 Å). The shortest Na–Na distance is 3.10 Å and Na–Al 3.13 Å.", "Formation energy: −3.488 eV per atom, from bcc Na (space group Im-3m), fcc Al (space group Fm-3m) and F₂ molecules.", "Magnetism: no moments.", "r²SCAN had relaxed the crystal to 11.53 Å³ per atom.", "Band gap (r²SCAN0): 10.82 eV, indirect, from the zone-boundary point k = (0.5, 0, 0) to Γ. The least direct gap is 10.89 eV, at Γ. On this structure r²SCAN's gap is 8.10 eV, and its least direct gap is 8.17 eV. Here k is in the reciprocal axes of the conventional cell."]}, "run_times": {"this_calculation": ["r²SCAN single point, 2 runs (20 atoms): 3 s (18 k-points) and 21 s (36 k-points, spin-polarised) on 4 vCPUs (AMD EPYC).", "r²SCAN single point, 2 runs (20 atoms, 180 k-points): 5 to 11 s each on 16 vCPUs (AMD EPYC).", "r²SCAN relaxation (20 atoms, 36 k-points, 4 steps): 9 s on 16 vCPUs (AMD EPYC).", "r²SCAN0 relaxation (20 atoms, 18 k-points, 4 steps): 62 s on 16 vCPUs (AMD EPYC).", "r²SCAN single point with band energies (20 atoms, 36 k-points, bands at 97 k-points): 9 s on 16 vCPUs (Intel Xeon).", "r²SCAN single point with band energies (20 atoms, 36 k-points, bands at 20 k-points): 8 s on 4 vCPUs (AMD EPYC).", "r²SCAN0 single point (20 atoms, 24 k-points): 19 s on 16 vCPUs (AMD EPYC).", "Together these used 33 vCPU-minutes."]}}